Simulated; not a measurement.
{"formula": "Mn(HSO4)2", "space_group": "P2_1/c", "property": "orbital make-up of the electronic states", "method": {"name": "r²SCAN+U (U = 1.7 eV on Mn), with Löwdin's projections of the states", "program": "our DFT code", "known_error": "In our tests on eleven compounds of Cr to Ni, VASP's U, which acts on other orbitals than our DFT code's, gave the d states 1 to 9 points more of the valence edge, in one made the lowest empty state another band's, and moved the d states' centre up by up to 0.4 eV and the anion's p down by up to 0.6 in the five where those were compared, while another choice of orbitals often changes a share by 10 to 60% of itself."}, "notes": ["Our DFT code projects the states on free atoms' orbitals, made orthogonal by Löwdin's method, and our own script averages over energy, so counts and shares are approximate.", "A shell's centre is the mean energy of the middle 80% of its filled states, over all its element's atoms, and its marks are the means around their 10% and 90% points. Its count includes its share of the bonds, so a formally empty shell has one too.", "Energies are from the valence-band top, and states are counted down to −12 eV. A shell may have gaps between its marks, so its centre is a mean and needn't be a level. Weight in a distant band can pull a mark far out, and the centre too.", "The U lowers the filled states of the shell that it acts on and raises the empty ones, so these figures depend on its size.", "The shares of the highest filled and the lowest empty state are means over any states that are degenerate with them. Those within 0.3 eV can differ, since a flatter band nearby can outweigh that state.", "The rest of the states lies in shells that aren't named, such as most elements' outer s, or in no orbital, as between the atoms. At the lowest empty state it is so large that the named shells are a poor description. Most metals' empty p shells aren't projected on, so their neighbours' counts and shares take in part of that weight.", "The remaining notes are on the crystal's structure and ground state.", "In our tests on oxides of divalent Mn or Ni, the gap in r²SCAN with a U was mostly too narrow, by up to 1.8 eV.", "r²SCAN+U can choose the wrong magnetic order, or give one to a crystal that really has none."], "caution": "Some of these results are doubtful; see the notes after them.", "values": {"filled_shells": {"Mn 3d": {"electrons_per_atom": 5.1, "centre_eV": -1.73, "lower_mark_eV": -4.8, "upper_mark_eV": -0.2}, "H 1s": {"electrons_per_atom": 0.4, "centre_eV": -9.29, "lower_mark_eV": -11.3, "upper_mark_eV": -5.0}, "S 3p": {"electrons_per_atom": 1.3, "centre_eV": -7.37, "lower_mark_eV": -9.5, "upper_mark_eV": -4.2}, "O 2p": {"electrons_per_atom": 4.9, "centre_eV": -4.13, "lower_mark_eV": -8.5, "upper_mark_eV": -1.5}}, "shares_within_0.3_eV_of_the_valence_band_top_percent": {"Mn 3d": 59, "O 2p": 36, "S 3p": 1, "the rest": 5}, "shares_within_0.3_eV_of_the_conduction_band_bottom_percent": {"Mn 3d": 87, "O 2p": 2, "S 3p": 1, "H 1s": 1, "the rest": 9}, "shares_of_the_highest_filled_state_percent": {"Mn 3d": 55, "O 2p": 39, "S 3p": 1, "the rest": 5}, "shares_of_the_lowest_empty_state_percent": {"H 1s": 15, "O 2p": 6, "Mn 3d": 1, "the rest": 79}}, "structure": {"cell": {"a": 5.043, "b": 8.433, "c": 8.273, "beta": 116.54}, "sites": [["Mn", "2a", 0, 0, 0], ["H", "4e", 0.4341, 0.0166, 0.6514], ["S", "4e", 0.3367, 0.6788, 0.2751], ["O", "4e", 0.0841, 0.6254, 0.3008], ["O", "4e", 0.3055, 0.6549, 0.7171], ["O", "4e", 0.3342, 0.5871, 0.1104], ["O", "4e", 0.38, 0.1507, 0.0682]], "relaxed_in": "r²SCAN+U (U = 1.7 eV on Mn)", "starting_structure": "a calculated one from the Materials Project"}, "ground_state": {"method": "r²SCAN+U", "program": "our DFT code", "energy_above_hull_meV_per_atom": 0, "magnetic_order": "antiferromagnetic"}, "notes_on_the_results": {"notes": ["What a shell has below the lowest energy that is counted, as in the 2s bands of N, O and F, is left out, so its count can be short. That limit may run through a band here, so the marks and centres of H 1s may depend on it."]}, "run_times": {"this_property": ["Our DFT code, r²SCAN+U single point with density of states (26 atoms, 60 k-points, 616-point k-mesh for the density of states, spin-polarised): 1.7 min on 16 vCPUs (AMD EPYC)."]}}